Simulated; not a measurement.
{"formula": "K3Cu2PdBr9", "space_group": "P-3m1", "property": "orbital make-up of the electronic states", "method": {"name": "r²SCAN+U+rVV10 (U = 3 eV on Cu), with Löwdin's projections of the states", "program": "our DFT code", "known_error": "In our tests on eleven compounds of Cr to Ni, VASP's U, which acts on other orbitals than our DFT code's, gave the d states 1 to 9 points more of the valence edge, in one made the lowest empty state another band's, and moved the d states' centre up by up to 0.4 eV and the anion's p down by up to 0.6 in the five where those were compared, while another choice of orbitals often changes a share by 10 to 60% of itself."}, "notes": ["Our DFT code projects the states on free atoms' orbitals, made orthogonal by Löwdin's method, and our own script averages over energy, so counts and shares are approximate.", "A shell's centre is the mean energy of the middle 80% of its filled states, over all its element's atoms, and its marks are the means around their 10% and 90% points. Its count includes its share of the bonds, so a formally empty shell has one too.", "Energies are from the Fermi level, and states are counted down to −12 eV, or −17 for K 3p and Br 4p. A shell may have gaps between its marks, so its centre is a mean and needn't be a level. Weight in a distant band can pull a mark far out, and the centre too.", "The U lowers the filled states of the shell that it acts on and raises the empty ones, so these figures depend on its size.", "Densities of states are of both spins, and are converged to about 5%, except beside narrow peaks and in dips. Those at the Fermi level are averaged over about 0.1 eV, so beside a steep edge they take in its tail.", "The empty d shell of K isn't projected on, though those of Ca, Sr and Ba are. So the other atoms' figures take in part of that weight, and can read up to about a fifth higher than they would beside one of those three.", "The rest of the states lies in shells that aren't named, such as most elements' outer s, or in no orbital, as between the atoms. Most metals' empty p shells aren't projected on, so their neighbours' counts and shares take in part of that weight.", "These states are calculated without spin–orbit coupling, which would split Br 4p."], "caution": "The crystal's structure or ground state is in some doubt; see the notes after the results.", "structure": {"cell": {"a": 7.244, "c": 8.811}, "sites": [["K", "1a", 0, 0, 0], ["K", "2d", "1/3", "2/3", 0.3236], ["Cu", "2d", "1/3", "2/3", 0.8404], ["Pd", "1b", 0, 0, 0.5], ["Br", "3e", 0.5, 0, 0], ["Br", "6i", 0.1659, 0.8341, 0.6658]], "relaxed_in": "r²SCAN+U+rVV10 (U = 3 eV on Cu)", "starting_structure": "a calculated one from the Alexandria database"}, "values": {"filled_shells": {"K 3p": {"electrons_per_atom": 6.0, "centre_eV": -12.93, "lower_mark_eV": -13.0, "upper_mark_eV": -12.9}, "Cu 3d": {"electrons_per_atom": 9.7, "centre_eV": -2.76, "lower_mark_eV": -4.0, "upper_mark_eV": -1.4}, "Pd 4d": {"electrons_per_atom": 8.7, "centre_eV": -3.12, "lower_mark_eV": -4.9, "upper_mark_eV": -1.2}, "Br 4p": {"electrons_per_atom": 5.5, "centre_eV": -2.33, "lower_mark_eV": -4.5, "upper_mark_eV": -0.9}}, "states_at_the_fermi_level_per_eV_per_atom": 0.24, "mean_states_per_eV_per_atom_in_ranges_from_the_fermi_level": {"−1.5 to 0 eV": 0.95, "−0.3 to 0 eV": 0.35, "0 to 0.3 eV": 0.17, "0 to 1.5 eV": 0.18}, "shares_at_the_fermi_level_percent": {"Br 4p": 61, "Cu 3d": 21, "Pd 4d": 12, "the rest": 5}, "states_at_the_fermi_level_per_eV_per_atom_of_its_element": {"Cu 3d": 0.39, "Pd 4d": 0.45, "Br 4p": 0.25}}, "ground_state": {"method": "r²SCAN+U+rVV10", "program": "our DFT code", "energy_above_hull_meV_per_atom": 26, "magnetic_order": "none"}, "notes_on_the_results": {"notes": ["Within 1.5 eV of the Fermi level the density of states, per eV and atom and averaged over about 0.1 eV, is highest (1.83) at −1.40 eV. It stays above half of that from −2.38 to −0.73 eV, which reaches beyond those 1.5 eV. Within 1.5 eV of the Fermi level it is lowest (0.001) at the upper end of that range.", "The remaining notes are on the crystal's structure and ground state.", "The crystal comes out as a metal with its U, which suits insulators: a U favours moments, and an order of charges or orbitals that would open a gap can be missed."]}, "run_times": {"this_property": ["Our DFT code, r²SCAN+U+rVV10 single point with density of states (15 atoms, 144 k-points, 968-point k-mesh for the density of states): 68 s on 16 vCPUs (Intel Xeon)."]}}